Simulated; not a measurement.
{"formula": "LaPd3", "space_group": "Pm-3m", "property": "relaxed structure and formation energy", "method": {"name": "r²SCAN", "program": "dft", "known_error": "On alloys and other crystals with few anions or none in our tests, it missed measured formation enthalpies by 0.05 eV per atom and volumes by 1.5% on average."}, "notes": ["A learned potential took the relaxation's first steps, and DFT finished it. No distortion of lower symmetry was looked for, except any that an order of spins or orbitals brings, so the crystal may be unstable against one.", "The hull is built from a list of measured and predicted phases of these elements, in the same method. Most of those were relaxed by a learned potential and then loosely by DFT, which in a few left the potential's cell as it was.", "In our tests the cohesive energies of 22 transition metals missed by 0.4 eV per atom on average, and a compound carries its elements' errors in proportion.", "The states at the Fermi level are averaged over about 0.1 eV."], "caution": "Some of these results are doubtful; see the notes after them.", "values": {"formation_energy_eV_per_atom": -0.82, "energy_above_hull_meV_per_atom": 0, "cohesive_energy_eV_per_atom": 4.88, "band_gap_eV": 0.0, "states_at_fermi_level_per_eV_per_atom": 0.23, "unenhanced_sommerfeld_coefficient_mJ_per_K2_per_mol_of_atoms": 0.54, "density_g_per_cm3": 10.26, "volume_Å3_per_atom": 18.54, "magnetic_order": "none", "dimensions_of_bonding": 3, "is_polar": false, "nearest_neighbours_Å": {"La–Pd": 2.97}, "neighbours": {"La": "12 Pd at 2.97 Å [cuboctahedron]", "Pd": "4 La at 2.97 Å and 8 Pd at 2.97 Å [cuboctahedron]"}, "lowest_mixture_of_other_formulas": [{"formula": "La2Pd7", "space_group": "R-3m", "share_of_atoms": 0.662, "formation_energy_eV_per_atom": -0.724, "structure_is_by_analogy": true}, {"formula": "La7Pd16", "space_group": "I-42m", "share_of_atoms": 0.338, "formation_energy_eV_per_atom": -0.832, "structure_is_by_analogy": true}], "energy_above_that_mixture_meV_per_atom": -59}, "measured": ["Measured at an unlisted temperature: a = 4.228 Å (Croft and Levine, Journal of Applied Physics 53, 2122, 1982; COD 1523422). The relaxed volume is 1.9% smaller.", "Measured: Sommerfeld coefficient 0.4185 mJ/(K²·mol of atoms) (AuCu3 type, fit including spin-fluctuation T^2 ln T term, low-temperature heat capacity).", "Measured: Sommerfeld coefficient 0.07 mJ/(K²·mol of atoms) (polycrystal, low-temperature specific heat).", "Measured: band gap 0 eV (a metal, no gap).", "Measured: volume 18.85 Å³/atom (diffraction).", "Measured: volume 18.98 Å³/atom (diffraction).", "Measured: volume 18.89 Å³/atom (diffraction)."], "structure": {"cell": {"a": 4.201}, "sites": [["La", "1a", 0, 0, 0], ["Pd", "3c", 0, 0.5, 0.5]], "relaxed_in": "r²SCAN", "before_relaxation": {"source": "a measured one from the Crystallography Open Database", "space_group": "Pm-3m", "cell": {"a": 4.228}, "sites": [["La", "1a", 0, 0, 0], ["Pd", "3c", 0, 0.5, 0.5]]}}, "notes_on_the_results": {"notes": ["The formation energy is relative to double hcp La and fcc Pd (ferromagnetic in r²SCAN, unlike the real metal; the moments lower it by about 10 meV per atom).", "Learned potentials relaxed some other structures of this formula and put them higher, and DFT didn't calculate them, so one may still be lower. The nearest is in space group R-3m, and is estimated to lie about 55 meV per atom higher.", "The relaxed crystal is itself among the listed phases, one from the Materials Project, and the Materials Project or the COD lists a sample in its space group.", "No lower state came from starting with parallel spins."]}, "run_times": {"relaxation_and_ground_state": ["r²SCAN single point, 4 runs (4 atoms): from 2 s (500 k-points, light settings) to 10 s (500 k-points, spin-polarised, light settings) on 4 vCPUs, summing to 24 s.", "r²SCAN relaxation, 2 runs (4 atoms, 4 steps): 5 s (500 k-points) and 26 s (2,916 k-points) on 4 vCPUs.", "r²SCAN single point with band energies (4 atoms, 686 k-points, bands at 118 k-points): 3 s on 4 vCPUs (AMD EPYC).", "Together these used 3.9 vCPU-minutes."]}}